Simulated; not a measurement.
{"formula": "CsHIF7", "space_group": "P-1", "property": "elastic stiffness", "method": {"name": "r²SCAN, from the stresses under strains of about 1% with the atoms relaxed, at 0 K", "program": "dft", "known_error": "In our tests of r²SCAN on semiconductors and insulators without moments, the bulk modulus was typically 6% from the measured one (167 crystals), and the shear modulus 4%, mostly too high (57)."}, "notes": ["The constants are the independent ones, in Voigt's notation, with x along a and y in the plane of a and b.", "The first three moduli are a polycrystal's, as Hill's means of Reuss's and Voigt's bounds, and they give the sound speeds and the Debye temperature. The hydrostatic bulk modulus is a single crystal's, in the limit of zero pressure. The minimum conductivity is Cahill's estimate of what vibrations alone would carry in the same solid fully disordered, at high temperature, and isn't the crystal's.", "An elastically stable crystal can still have unstable vibrations.", "The values leave out spin–orbit coupling.", "The remaining notes are on the crystal's structure and ground state.", "The gap of a halide in r²SCAN is typically 25 to 35% too narrow, by our tests.", "With spin–orbit coupling a gap in r²SCAN is usually too narrow, so it needn't be nearer the real one than the gap without."], "structure": {"cell": {"a": 5.324, "b": 8.197, "c": 8.442, "alpha": 108.7, "beta": 106.31, "gamma": 92.14}, "sites": [["Cs", "2i", 0.1556, 0.3307, 0.2264], ["H", "2i", 0.1883, 0.7147, 0.5559], ["I", "2i", 0.3041, 0.1471, 0.7315], ["F", "2i", 0.0583, 0.8469, 0.5317], ["F", "2i", 0.115, 0.3307, 0.8327], ["F", "2i", 0.2264, 0.0367, 0.8886], ["F", "2i", 0.2716, 0.6165, 0.5852], ["F", "2i", 0.41, 0.9895, 0.2913], ["F", "2i", 0.4346, 0.7263, 0.0569], ["F", "2i", 0.4722, 0.3068, 0.6554]], "relaxed_in": "r²SCAN", "starting_structure": "a measured one from the Crystallography Open Database"}, "values": {"bulk_modulus_GPa": 13.7, "shear_modulus_GPa": 5.6, "young_modulus_GPa": 14.8, "poisson_ratio": 0.32, "elastically_stable": true, "elastic_constants_GPa": {"C11": 18.4, "C12": 9.3, "C13": 11.6, "C22": 24.8, "C23": 8.5, "C33": 24.6, "C44": 4.0, "C55": 6.7, "C66": 7.9, "C14": -1.2, "C15": 3.1, "C16": -0.1, "C24": 0.3, "C25": 1.4, "C26": -1.9, "C34": 1.3, "C35": 0.1, "C36": 0.1, "C45": 0.1, "C46": 1.1, "C56": -1.3}, "density_g_per_cm3": 3.94, "hydrostatic_bulk_modulus_GPa": 13.3, "bulk_modulus_bounds_GPa": [13.3, 14.1], "shear_modulus_bounds_GPa": [5.0, 6.3], "universal_anisotropy_index": 1.4, "bulk_over_shear_modulus": 2.44, "young_moduli_along_x_y_z_GPa": [9.4, 19.0, 15.3], "linear_compressibilities_along_x_y_z_per_TPa": [37.7, 22.4, 15.0], "longitudinal_sound_speed_km_per_s": 2.32, "transverse_sound_speed_km_per_s": 1.19, "mean_sound_speed_km_per_s": 1.34, "debye_temperature_K": 156, "minimum_lattice_thermal_conductivity_W_per_m_K": 0.4}, "ground_state": {"method": "r²SCAN", "program": "dft", "energy_above_hull_meV_per_atom": 0, "magnetic_order": "none"}, "run_times": {"this_property": ["r²SCAN relaxation in a fixed cell for the elastic constants, 13 runs (20 atoms, 60 k-points): from 19 s (4 steps) to 45 s (9 steps) on 16 vCPUs (AMD EPYC), summing to 6.7 min."]}}